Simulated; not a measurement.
{"formula": "CsTlUTe3", "space_group": "P2_1/m", "property": "relaxed structure and formation energy", "method": {"name": "r²SCAN+rVV10", "program": "dft", "known_error": "On compounds of Pa to Cm in our tests, with or without rVV10, it missed over 50 measured formation enthalpies by 0.07 to 0.08 eV per atom and 147 volumes by 2.2% on average. Its competing phases and elements may have used any of our builds. Put on one zero, their energies agreed within 0.13 meV per atom in nine of ten, but about one magnetic run in fifty ended in another state."}, "notes": ["DFT took every step of the relaxation. No distortion of lower symmetry was looked for, except any that an order of spins or orbitals brings, so the crystal may be unstable against one.", "The values with spin–orbit coupling rest on a further run, with no atom moved and the spins started along c. All the others leave it out. With Pa to Cm we haven't tested the coupling's effect on the formation energy against measurement, and it can differ much between functionals and between programs.", "The hull is built from a list of measured and predicted phases of these elements, in the same method. Most of those were relaxed by a learned potential and then loosely by DFT, which in a few left the potential's cell as it was.", "In our tests the cohesive energies of Th to Cm missed by up to 1 eV per atom.", "Without spin–orbit coupling, which lowers free atoms of Tl, Pb, Bi and Po, the cohesive energy is too high.", "A label such as Te1 counts that element's sites, in the structure's order.", "The formation energy is relative to bcc Cs, hcp Tl, α-U and trigonal Te.", "Our list of phases has no other structure of this formula, so none was compared.", "A partly filled 5f shell has several states in r²SCAN, and a calculation can end in one that is up to 0.1 eV per atom above the lowest, with another gap and another ranking of the magnetic orders. In our tests, r²SCAN's volumes for metals with moments on uranium ran from 4% too small to 7% too large.", "The moments on uranium are the spins alone, without the orbital moment, which opposes the spin and is usually as large or larger. The real moments on uranium, and their order, may be quite different, and in many such metals they vanish.", "Uranium has no stable isotope, so this crystal is radioactive.", "With spin–orbit coupling a gap in r²SCAN+rVV10 is usually too narrow, so it needn't be nearer the real one than the gap without.", "r²SCAN+rVV10 can choose the wrong magnetic order, or give one to a crystal that really has none."], "caution": "Some of these results are doubtful; see the notes after them.", "structure": {"cell": {"a": 10.042, "b": 4.498, "c": 10.728, "beta": 98.13}, "sites": [["Cs", "2e", 0.1756, 0.25, 0.2588], ["Tl", "2e", 0.1024, 0.25, 0.5959], ["U", "2e", 0.6495, 0.25, 0.1426], ["Te", "2e", 0.1468, 0.25, 0.8886], ["Te", "2e", 0.5613, 0.25, 0.8523], ["Te", "2e", 0.6843, 0.25, 0.4223]], "relaxed_in": "r²SCAN+rVV10", "before_relaxation": {"source": "a calculated one from the Alexandria database", "space_group": "P2_1/m", "cell": {"a": 10.341, "b": 4.541, "c": 11.044, "beta": 100.22}, "sites": [["Cs", "2e", 0.189, 0.25, 0.2572], ["Tl", "2e", 0.1014, 0.25, 0.5982], ["U", "2e", 0.6485, 0.25, 0.1397], ["Te", "2e", 0.1547, 0.25, 0.8871], ["Te", "2e", 0.555, 0.25, 0.8569], ["Te", "2e", 0.6885, 0.25, 0.4125]]}}, "values": {"formation_energy_eV_per_atom": -0.937, "energy_above_hull_meV_per_atom": 34, "cohesive_energy_eV_per_atom": 3.71, "band_gap_eV": 0.39, "gap_is_direct": false, "least_direct_gap_eV": 0.63, "density_g_per_cm3": 6.63, "volume_Å3_per_atom": 39.98, "magnetic_order": "antiferromagnetic", "net_moment_μB_per_formula_unit": 0.0, "formation_energy_with_spin_orbit_eV_per_atom": -0.932, "band_gap_with_spin_orbit_eV": 0.0, "dimensions_of_bonding": 3, "is_polar": false, "nearest_neighbours_Å": {"U–Te": 2.97, "Tl–Te": 3.11, "Cs–Te": 3.79}, "neighbours": {"Cs": "7 Te at 3.79 to 4.17 Å and 3 Tl (1 at 3.79 and 2 at 4.06 Å)", "Tl": "3 Te (1 at 3.11 and 2 at 3.13 Å), 2 Tl at 3.51 Å and 1 Cs at 3.79 Å", "U": "6 Te (1 at 2.97, 4 at 3.09 and 1 at 3.11 Å) [UTe₆ octahedron, angles 85 to 97°]", "Te1": "2 U at 3.09 Å, 1 Tl at 3.11 Å and 3 Cs (1 at 3.94 and 2 at 4.07 Å)", "Te2": "3 U (2 at 3.09 and 1 at 3.11 Å) and 2 Cs at 3.79 Å", "Te3": "1 U at 2.97 Å, 2 Tl at 3.13 Å and 2 Cs at 4.17 Å"}, "lowest_mixture_of_other_formulas": [{"formula": "Tl2UTe3", "space_group": "C2/m", "share_of_atoms": 0.5, "formation_energy_eV_per_atom": -0.7, "structure_is_from": "Alexandria"}, {"formula": "Cs2UTe3", "space_group": "P2_1/c", "share_of_atoms": 0.5, "formation_energy_eV_per_atom": -1.241, "structure_is_by_analogy": true}], "energy_above_that_mixture_meV_per_atom": 34}, "notes_on_the_results": {"notes": ["Through its 3 Te, Tl shares edges with 2 U, and corners with 2 Tl (Tl–Te–Tl 92°). Through its 6 Te, U shares edges with 2 Tl and 4 U. That count leaves out Cs.", "Started from a learned potential's guess instead, DFT relaxes the crystal into another form, which isn't clearly lower.", "Against the structure on which the magnetic orders were first compared, the lowest one's relaxation strains the crystal by up to 1.5% and shifts atoms by up to 0.06 Å.", "The band gap is indirect, from the zone-boundary point k = (0, 0, 0.5) to the zone-boundary point k = (0.5, 0.5, −0.5). The least direct gap lies at the zone-boundary point k = (0, 0, 0.5). Here k is in the reciprocal axes of the conventional cell.", "With spin–orbit coupling it has no gap, as the valence and conduction bands overlap by at least 0.26 eV.", "In r²SCAN+rVV10, a gap as narrow as this crystal's is often half the real one, or less."]}, "run_times": {"relaxation_and_ground_state": ["The learned potential PET-OMat, first guess at the structure, which DFT may not use (12 atoms): 20 s on 4 vCPUs (AMD EPYC).", "r²SCAN+rVV10 single point, 2 runs (12 atoms, 24 k-points, spin-polarised): 4.9 to 5.0 min each on 4 vCPUs (Intel Xeon).", "r²SCAN+rVV10 single point, 16 runs (spin-polarised): from 47 s (12 atoms, 100 k-points, light settings) to 14 min (24 atoms, 48 k-points) on 16 vCPUs (Intel Xeon), summing to 91 min.", "r²SCAN+rVV10 single point (24 atoms, 108 k-points, spin-polarised): 12 min on 32 vCPUs (Intel Xeon).", "r²SCAN+rVV10 relaxation, 10 runs (spin-polarised): from 2.2 min (12 atoms, 180 k-points, 2 steps) to 25 min (12 atoms, 90 k-points, 13 steps) on 16 vCPUs, summing to 1.8 h.", "r²SCAN+rVV10 relaxation, 3 runs (24 atoms, spin-polarised): from 13 min (48 k-points, 2 steps) to 53 min (24 k-points, 12 steps) on 32 vCPUs (Intel Xeon), summing to 99 min.", "r²SCAN+rVV10 single point, 12 runs (light settings): from 14 s (12 atoms, 90 k-points) to 2.0 min (24 atoms, 60 k-points, spin-polarised) on 16 vCPUs (Intel Xeon), summing to 14 min.", "r²SCAN+rVV10 single point with band energies, 3 runs (12 atoms, spin-polarised): from 60 s (60 k-points, bands at 13 k-points) to 3.1 min (180 k-points, bands at 166 k-points) on 16 vCPUs (Intel Xeon), summing to 5.6 min.", "r²SCAN+rVV10+SOC single point with band energies (12 atoms, 60 k-points, bands at 13 k-points): 4.4 min on 16 vCPUs (Intel Xeon).", "Together these used 120 vCPU-hours."]}}